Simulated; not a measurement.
{"formula": "BaCaCoF6", "space_group": "P-31c", "property": "magnetic ordering temperature, exchange couplings and magnons", "method": {"name": "r²SCAN+U (U = 2.3 eV on Co) fit to collinear orders' energies, with a classical Monte Carlo", "program": "The DFT code and UppASD 6.0.2", "known_error": "On oxides and fluorides with a U it was mostly too low, and came within a quarter of the measured ordering temperature for 7 of 9 in our first test but only 1 of 11 in a second, where it gave 0.1 to 2 times the measured one, and it was far too high for a ferromagnetic iodide."}, "notes": ["These values belong to the calculated collinear order, which may well not be the real one, and another order would have others.", "The couplings are from the energies of collinear orders, with the relaxed crystal held. 10 runs were made, in cells of up to 36 atoms. The k-meshes have 16 to 48 points.", "The remaining notes are on the crystal's structure and ground state.", "In our tests on five chlorides and bromides, the gap in r²SCAN with a U was up to 1.5 eV too narrow. We have tested no fluoride, whose gap may be several eV too narrow.", "r²SCAN+U can choose the wrong magnetic order, or give one to a crystal that really has none."], "caution": "The crystal's structure or ground state is in some doubt; see the notes after the results.", "structure": {"cell": {"a": 5.691, "c": 10.96}, "sites": [["Ba", "2b", 0, 0, 0], ["Ca", "2c", "1/3", "2/3", 0.25], ["Co", "2d", "2/3", "1/3", 0.25], ["F", "12i", 0.0252, 0.3758, 0.6456]], "relaxed_in": "r²SCAN+U (U = 2.3 eV on Co)", "starting_structure": "a calculated one from the Alexandria database"}, "values": {"curie_temperature_K": null}, "ground_state": {"method": "r²SCAN+U", "program": "dft", "energy_above_hull_meV_per_atom": 75, "magnetic_order": "ferromagnetic", "kind_of_order_is_decided_in_this_method": false}, "notes_on_the_results": {"notes": ["They are fitted to E = −Σ J e·e over pairs of unit vectors, so a positive J favours parallel spins. There are 3 couplings, out to 8.6 Å, which take in those of longer bonds. The fit misses the energies by 0.00 meV per spin, where those energies span 0.05 meV per spin. The spins are Co 3.0 μB, by the orders' net moments.", "No coupling reaches 0.01 meV, so its spins are as good as free, and there are no values.", "The remaining notes are on the crystal's structure and ground state.", "The magnetic order is undecided, since the lowest states are too close to rank with confidence."]}, "run_times": {"this_property": ["r²SCAN+U single point, 2 runs (18 atoms, 48 k-points, spin-polarised): 21 to 29 s each on 4 vCPUs (AMD EPYC).", "r²SCAN+U single point, 8 runs (36 atoms, spin-polarised): from 14 s (32 k-points) to 31 s (16 k-points) on 16 vCPUs (AMD EPYC), summing to 2.4 min.", "Together these used 42 vCPU-minutes."]}}